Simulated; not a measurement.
{"formula": "C9H14EuN3O10S3", "space_group": "P-1", "property": "magnetic ground state among collinear orders", "method": {"name": "r²SCAN+rVV10", "program": "dft", "known_error": "On compounds whose moments are Eu's in our tests, it told rightly whether a magnet has a net moment or is an antiferromagnet in 40 of 65, gave a net moment to 25 of the 51 antiferromagnets, and gave moments to all 6 that have no magnetic order. Its competing phases and elements may have used any of our builds. Put on one zero, their energies agreed within 0.13 meV per atom in nine of ten, but about one magnetic run in fifty ended in another state."}, "notes": ["The moments are spins alone, and a site's is that within a sphere whose radius is about 0.4 of its atom's shortest bond.", "A label such as O3 counts that element's sites, in the structure's order.", "r²SCAN puts Eu's filled 4f levels too high, which narrows the gap of a compound of divalent Eu or closes it, and its volume can be 5% too small. It also binds trivalent Eu too weakly, by about 0.6 eV for each Eu atom beyond its usual error, in our test against measurement.", "Beside the open 4f shell of trivalent Ce, Eu or Yb, the gap in r²SCAN+rVV10 usually opens at the 4f levels, and was 4 to 8 times too narrow in our tests on five oxides."], "caution": "Some of these results are doubtful; see the notes after them.", "values": {"magnetic_order": "ferromagnetic", "kind_of_order_is_decided_in_this_method": false, "net_moment_μB_per_formula_unit": 6.0, "magnetisation_T": 0.17, "site_moments_μB": {"Eu": 6.0, "O3": -0.03}, "list_of_orders": [{"order": "parallel spins", "energy_meV_per_magnetic_atom": 0}, {"order": "spins opposed in none of the Eu–Eu pairs at 4.00 Å, none at 5.94 Å, none at 8.22 Å and all at 9.39 Å", "energy_meV_per_magnetic_atom": 0.0}, {"order": "spins opposed in none of the Eu–Eu pairs at 4.00 Å, all at 5.94 Å, none at 8.22 Å and all at 9.39 Å", "energy_meV_per_magnetic_atom": 0.0}, {"order": "spins opposed in none of the Eu–Eu pairs at 4.00 Å, all at 5.94 Å, none at 8.22 Å and none at 9.39 Å", "energy_meV_per_magnetic_atom": 0.0}, {"order": "spins opposed in all of the Eu–Eu pairs at 4.00 Å, none at 5.94 Å, all at 8.22 Å and none at 9.39 Å", "energy_meV_per_magnetic_atom": 0.9}]}, "structure": {"cell": {"a": 8.22, "b": 8.927, "c": 11.537, "alpha": 99.3, "beta": 101.22, "gamma": 94.54}, "sites": [["N", "2i", 0.1099, 0.0525, 0.3215], ["N", "2i", 0.1163, 0.8862, 0.5865], ["N", "2i", 0.1277, 0.131, 0.7061], ["H", "2i", -0.0062, 0.41, 0.7205], ["H", "2i", 0.0003, 0.8101, 0.9849], ["H", "2i", 0.0735, 0.2425, 0.1502], ["H", "2i", 0.0884, 0.5232, 0.155], ["H", "2i", 0.2164, 0.7418, 0.4923], ["H", "2i", 0.2114, 0.0775, 0.0973], ["H", "2i", 0.2033, 0.8447, 0.8775], ["H", "2i", 0.3611, 0.2136, 0.4334], ["H", "2i", 0.373, -0.0103, 0.1058], ["H", "2i", 0.3519, 0.3206, 0.6755], ["H", "2i", 0.3441, 0.6484, 0.5493], ["H", "2i", 0.3511, 0.963, 0.8694], ["H", "2i", 0.4057, 0.4072, 0.5014], ["H", "2i", 0.439, 0.7053, 0.3316], ["Eu", "2i", 0.4861, 0.3286, 0.0912], ["C", "2i", -0.0106, 0.393, 0.8114], ["C", "2i", 0.0243, 0.9146, 0.2799], ["C", "2i", 0.0322, 0.1482, 0.3871], ["C", "2i", 0.1642, 0.4272, 0.8902], ["C", "2i", 0.1929, 0.0245, 0.6398], ["C", "2i", 0.3281, 0.3283, 0.4254], ["C", "2i", 0.3704, 0.3625, 0.3104], ["C", "2i", 0.4522, 0.2508, 0.6997], ["C", "2i", 0.4925, 0.2671, 0.8344], ["O", "2i", 0.0003, 0.8397, 0.9074], ["O", "2i", 0.2152, 0.344, 0.9641], ["O", "2i", 0.2435, 0.5463, 0.874], ["O", "2i", 0.2622, 0.3642, 0.2179], ["O", "2i", 0.287, 0.6635, 0.4702], ["O", "2i", 0.329, 0.0852, 0.0934], ["O", "2i", 0.316, 0.8544, 0.8602], ["O", "2i", 0.466, 0.5983, 0.106], ["O", "2i", 0.4842, 0.1558, 0.8881], ["O", "2i", 0.4747, 0.6184, 0.6902], ["S", "2i", 0.1171, 0.3369, 0.4431], ["S", "2i", 0.1266, 0.7881, 0.1951], ["S", "2i", 0.3953, 0.059, 0.6187]], "relaxed_in": "r²SCAN+rVV10", "starting_structure": "a measured one from the Crystallography Open Database"}, "ground_state": {"method": "r²SCAN+rVV10", "program": "dft", "energy_above_hull_meV_per_atom": 143}, "notes_on_the_results": {"notes": ["By their coarse meshes of k-points, the list's energies can be several meV off.", "The lowest orders that were compared lie within 1 meV per magnetic atom of each other, so in this method the crystal would order only below about 10 K, if at all, unless other pairs of spins couple more strongly.", "Its Eu has a moment of about 6 μB, which marks it as trivalent, or nearly so. The real trivalent ion has no moment in its ground state, since its orbital moment, which is left out here, cancels its spin. r²SCAN+rVV10 also puts its one empty majority-spin 4f level at or just above the Fermi level, which closes any real gap or makes it far too narrow.", "The magnetic order is undecided, since the lowest states are too close to rank with confidence. One of them has opposed spins and no net moment, and the values are for another.", "This is the lowest state found from 16 collinear starts. The list's distances and energies, per Eu, are from rougher runs with fewer k-points, on the structure relaxed from parallel spins. With the full k-points, and relaxed only where that promised a gain, the best other state lies within 0.1 meV per Eu of it. The list leaves out further states, from 0.0 up."]}}